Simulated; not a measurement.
{"property": "capture of carriers at a defect's level", "host": "bixbyite In₂O₃", "formula": "In2O3", "space_group": "Ia-3", "defect": "Mg on a site of In next to Mg on a site of In", "symbol": "Mg_In–Mg_In", "level": "(0/-1)", "lies_on": "site 1 of In's 2 kinds (6 O at a mean 2.18 Å in the crystal) and site 2 of In's 2 kinds (6 O at a mean 2.19 Å in the crystal)", "series": ["Capture at the levels of Mg_In–Mg_In in bixbyite In₂O₃", "Capture at the (0/-1) level of Mg_In in bixbyite In₂O₃, alone and with a neighbouring defect"], "method": "Every value is calculated by DFT, and not measured, in our plane-wave PAW DFT code. Each is under its method's name: the screened hybrid HSE06; DD-r²SCAN, which is r²SCAN with a share of 1/ε∞ = 0.232 of unscreened exact exchange; the middle-range hybrid HISS; or plain r²SCAN, whose gap is too narrow. The cell has 160 sites, on r²SCAN's lattice, with one mean-value k-point and smooth cutoffs centred on 510 eV (HSE06 and HISS) and 540 eV (DD-r²SCAN and r²SCAN). Each charge's start came from a search of many sites, shapes and spins in r²SCAN and HSE06, on an earlier build. HSE06 relaxed those starts. To find two states that a downhill path joins, one charge's structure is then given the other charge and relaxed. Each method relaxed both states at those spins, and followed each along the line through the minima, with closed shells kept unpolarised. Lower electronic states were searched for at both minima's structures, and not at the other points. The points take a looser SCF tolerance than the default, which moved a test's energy by under 0.2 meV. Where the carrier leaves its orbital on the defect, the difference of the two curves is extended as a straight line. Levels have Kumagai and Oba's correction (Phys. Rev. B 89, 195205), and count from that method's own band edges. The ions beyond the cell are added, as a second vibration that a point charge displaces, to the relaxation energies, Huang–Rhys factors, light, barriers and cross-sections. Cross-sections follow Alkauskas, Yan and Van de Walle (Phys. Rev. B 90, 075202), on each method's anharmonic curves. All take HSE06's electron–phonon coupling with the bands within 26 meV of the edge, uncorrected for the cell's charge, and a point charge's Sommerfeld factor at HSE06's harmonic mean mass. That analysis is by our own code. There is no spin–orbit coupling, dispersion term, vibrational entropy or narrowing of the gap by vibrations.", "lab_check": {"result": "This kind missed most of the marks that were set before it was compared with measurements. Only its levels passed. The figures are HSE06's, mostly for Si, Ge and GaN, and no gate oxide or silicon nitride was checked.", "levels": "Passed in HSE06 and DD-r²SCAN, and missed in the other two. 55 of 57 were found, and missed by 0.13 eV on average (10% of the gap), and by up to 0.67. DD-r²SCAN's missed by 0.13, HISS's by 0.18 and r²SCAN's by 0.28. Differences within a host missed by 0.14 eV, which is 90% of their mean size, though those over 0.2 eV had the right sign in 93% of pairs. The only three in oxides (Ga₂O₃ and ZnO) were all about 0.4 eV too shallow (34 to 71% of their depth). HSE06's gaps of GaN and AlN are 8% too narrow, and the other hybrids' 5 to 16% too wide. Oxides' gaps may be further off.", "relaxation_energies": "Missed. 20 were too large by 0.17 eV on average (53% of the measured mean), as an offset and not a factor, and the other hybrids' were larger still. In GaN about 0.07 eV of that comes from how the measured ones are defined. Changes within a host were good to 28%, and those over 0.1 eV had the right sign in 96% of pairs. Ten phonon energies were 37% too low, largely as they leave out the ions beyond the cell.", "light": "Missed. All 16 energies were too low, by 0.45 eV on average (17%; DD-r²SCAN's missed by 12% and HISS's by 11%) and by up to 1.3 in ZnO, though changes over 0.2 eV within a host all had the right sign. Ten widths in GaN were within 11% on average, but their order was unreliable.", "cross_sections": "Missed badly. 30 of 44 got a value. The 16 that release under three times their relaxation energy were off by a median factor of 10, and by up to 10⁵. The other 14 were off by a median factor of about 6,000, and by up to 10¹⁰ or more, nearly all too low, as were all 7 at attractive centres.", "barriers": "Missed. The cross-sections' own had a value for only 11, which missed by 0.02 eV on average, or as much as their size. Of the 16 classical barriers on the curves, 8 were under 0.1 eV, and the rest were 0.12 to 2.3 eV. So a high barrier or a small cross-section here doesn't show that the real capture is slow."}, "known_error": "A random sample, of 69 levels of 25 defects, was repeated in HSE06 in a cell about twice as large, at one k-point. In gaps over 2 eV the levels moved by 0.3% of the gap on average, the relaxation energies by 1.5% of their mean and the barriers by 5% of theirs. In narrower gaps those were 1.3%, 7% and 27%, the last mostly in a few cases. Cross-sections typically moved under twofold, but at worst by over 10⁵ (in Ge). By the later, fuller set of those repeats, about one in nine distances between the minima, and one in seven Huang–Rhys factors, moved by 10% or more. Searching 26 crossings in all coordinates changed their barriers by about 20% of their mean, and lowered 5 by over 0.1 eV. In a small cell, VASP's HSE06 repeated 172 sums of the two relaxation energies to 0.3% of their mean in the wider gaps, and to 0.5% in the narrower. In one more it ended in another electronic state, and was 55% higher. A barrier that rests on an extended curve is rough. Searching 61 defects again, with three times the random moves, found a lower state at 7 of their 183 stable charges (4%).", "definitions": "Q is the mass-weighted distance along the straight line from the higher charge's minimum (x = 0) to the lower's (x = 1). A charge's relaxation energy is its energy at the other's structure above its own minimum. Its phonon energy is from the cell's curvature along Q about that minimum, and its Huang–Rhys factor counts the phonons in its relaxation. A barrier on the curves is the least classical energy at which the two states meet, with the carrier at its band's edge. Tunnelling or a crossing off the line can make a real activation energy far lower, and a repulsive centre's field adds to it. Marcus's is (released − λ)²/4λ, for the mean relaxation energy λ, where the two are within twofold. A capture is inverted if it releases more than the final charge's relaxation energy. Light's energies are vertical ones, between the level and that band's edge. They're given where they lie in the gap and both charges keep the carrier on the defect, and don't show that it glows. A width is at half height, for a Gaussian. It takes one vibration along the line for all those in the cell, and so is narrower than they would give wherever soft and stiff ones both take part. A cross-section is for direct capture by many phonons alone, into one final structure, and is the coefficient over √(3kT/m), with the density-of-states mass. It leaves out capture through excited or hydrogen-like states, other vibrations, Auger capture and light, so a real one can be far larger. The carrier is taken to be in its band, though many oxides trap holes by themselves. A host's atom between the sites, with an empty site beside it, has sometimes just swung aside by about 1 Å, with its bonds whole. A small v is a vacancy.", "notes_with_values_in_HSE06_unless_they_name_another_method": ["In this host HSE06 traps a hole with no defect, about 0.12 eV from its band's edge. So a defect binds one only by as much as its level is deeper than that.", "Some of these results are doubtful; see the notes after them."], "band_gap_eV": {"HSE06": 2.6, "DD-r²SCAN": 3.52, "HISS": 3.55, "r²SCAN": 1.67}, "level_above_valence_band_eV": {"HSE06": 1.9, "DD-r²SCAN": 2.11, "HISS": 2.31, "r²SCAN": 0.89}, "distance_between_the_minima_u½Å": {"HSE06": 4.58, "DD-r²SCAN": 4.71, "HISS": 4.87, "r²SCAN": 4.36}, "longest_move_of_an_atom_Å": {"HSE06": 0.66, "DD-r²SCAN": 0.68, "HISS": 0.71, "r²SCAN": 0.6}, "part_of_each_relaxation_energy_from_ions_beyond_the_cell_eV": 0.22, "states": [{"charge": 0, "net_spin_μB": 0, "structure_in_HSE06": "One Mg lies on a 6-fold site of In, with 6 O at 2.06 to 2.14 Å. One Mg lies on a 6-fold site of In, with 6 O at 2.09 to 2.47 Å. Those two atoms are 4.08 Å apart. Of the host's other atoms, these have drawn together: O–O from 2.96 to 1.49 Å. Of the host's other atoms, these have drawn apart: In–O from 2.23 to 3.07 Å and In–O from 2.23 to 3.02 Å.", "relaxation_is_a_rough_one_from_an_extended_curve_in": "r²SCAN", "relaxation_energy_eV": {"HSE06": 2.63, "DD-r²SCAN": 2.84, "HISS": 3.47, "r²SCAN": 1.35}, "phonon_energy_meV": {"HSE06": 85, "DD-r²SCAN": 85, "HISS": 91, "r²SCAN": 78}, "Huang_Rhys_factor": {"HSE06": 32.0, "DD-r²SCAN": 34.0, "HISS": 39.0, "r²SCAN": 18.0}}, {"charge": -1, "net_spin_μB": 1, "structure_in_HSE06": "One Mg lies on a 6-fold site of In, with 6 O at 2.10 to 2.18 Å. One Mg lies on a 6-fold site of In, with 6 O at 2.12 to 2.26 Å. Those two atoms are 3.96 Å apart.", "relaxation_is_a_rough_one_from_an_extended_curve_in": "HSE06, DD-r²SCAN, HISS and r²SCAN", "relaxation_energy_eV": {"HSE06": 3.31, "DD-r²SCAN": 3.56, "HISS": 3.85, "r²SCAN": 2.52}, "phonon_energy_meV": {"HSE06": 34, "DD-r²SCAN": 37, "HISS": 39, "r²SCAN": 29}, "Huang_Rhys_factor": {"HSE06": 93.0, "DD-r²SCAN": 93.0, "HISS": 97.0, "r²SCAN": 83.0}}], "electron_capture": {"reaction": "Mg_In–Mg_In(0) + e⁻ → Mg_In–Mg_In(-1)", "centre": "neutral", "energy_released_eV": {"HSE06": 0.71, "DD-r²SCAN": 1.41, "HISS": 1.24, "r²SCAN": 0.78}, "barrier_rests_on_an_extended_curve_in": "HSE06, DD-r²SCAN, HISS and r²SCAN", "barrier_on_the_curves_eV": {"DD-r²SCAN": "0.3 to 0.5, by where the extension begins", "r²SCAN": "0.0 to 0.5, by where the extension begins"}, "Marcus's_barrier_eV": {"HSE06": 0.43, "DD-r²SCAN": 0.25, "HISS": 0.4, "r²SCAN": 0.17}, "no_cross_section": "No usable electron–phonon coupling was obtained."}, "hole_capture": {"reaction": "Mg_In–Mg_In(-1) + h⁺ → Mg_In–Mg_In(0)", "centre": "attractive", "energy_released_eV": {"HSE06": 1.9, "DD-r²SCAN": 2.11, "HISS": 2.31, "r²SCAN": 0.89}, "barrier_rests_on_an_extended_curve_in": "r²SCAN", "Marcus's_barrier_eV": {"HSE06": 0.1, "DD-r²SCAN": 0.09, "HISS": 0.12, "r²SCAN": 0.14}, "no_cross_section": "No usable electron–phonon coupling was obtained."}, "agreement_between_methods": {"the_level_lies": {"in the gap's upper half": "HSE06, DD-r²SCAN, HISS and r²SCAN"}, "the_lower_barrier_on_the_curves_is": {"the hole's": "HSE06 and HISS"}, "the_electron's_capture_is": {"not inverted": "HSE06, DD-r²SCAN, HISS and r²SCAN"}, "the_hole's_capture_is": {"not inverted": "HSE06, DD-r²SCAN, HISS and r²SCAN"}, "range_of_λ_among_the_hybrids_as_percent_of_its_mean": 21}, "atoms_in_HSE06": {"orbital_that_takes_the_carrier": "By Löwdin's projections at x = 0.5 and one k-point, which can make like atoms differ, it has 46% on O1 (mostly p) and 35% on O5 (mostly p), and 2% on the half of the atoms that is furthest from the defect.", "bonds_and_near_distances_that_change_most_Å_from_0_to_-1": ["O1–O5 1.485 → 2.624", "In2–O5 3.023 → 2.237", "In1–O1 3.073 → 2.559", "O1–Mg2 2.470 → 2.259", "In3–O5 2.400 → 2.198", "In4–O5 2.330 → 2.171"], "columns": "atom | place at x = 0, in Å from the defect's middle | move to x = 1, in Å | moments at x = 0 and 1, in μB | Bader charges likewise", "nearest_atoms": ["Mg1 | -1.59 0.05 -1.28 | 0.15 -0.04 -0.04 | 0.00 0.00 | 1.76 1.76", "Mg2 | 1.59 -0.05 1.28 | -0.04 0.05 0.00 | 0.00 0.00 | 1.76 1.76", "O1 | 0.35 0.54 -0.78 | -0.12 0.29 0.42 | 0.00 0.77 | -0.81 -0.93", "O2 | -2.49 1.46 -0.07 | 0.01 0.00 0.00 | 0.00 0.04 | -1.38 -1.35", "O3 | -2.50 -1.37 -2.49 | -0.10 0.00 0.01 | 0.00 0.00 | -1.37 -1.37", "O4 | 2.86 -0.93 2.68 | -0.01 0.01 -0.01 | 0.00 0.00 | -1.38 -1.38", "O5 | 0.36 -0.46 -1.88 | -0.20 -0.42 -0.47 | 0.00 0.09 | -0.80 -1.34", "O6 | 2.54 -1.39 -0.05 | -0.07 0.03 -0.03 | 0.00 0.01 | -1.36 -1.37", "O7 | 0.12 -1.30 2.19 | -0.01 0.00 0.02 | 0.00 0.00 | -1.37 -1.37", "O8 | -2.18 -1.29 0.28 | 0.02 -0.01 0.00 | 0.00 0.00 | -1.37 -1.37", "O9 | 2.85 1.38 0.30 | 0.05 0.01 0.00 | 0.00 0.00 | -1.36 -1.37", "O10 | -2.18 1.38 -2.85 | 0.02 0.00 0.01 | 0.00 0.00 | -1.37 -1.37", "O11 | 0.53 1.42 2.45 | 0.00 0.02 0.05 | 0.00 0.03 | -1.36 -1.36", "In1 | -1.09 2.25 1.33 | 0.02 0.00 -0.01 | 0.00 0.01 | 1.93 1.94", "In2 | -1.12 -2.19 -3.87 | 0.08 0.07 0.09 | 0.00 0.00 | 1.93 1.96", "In3 | 1.58 -2.49 -1.53 | -0.08 0.04 -0.07 | 0.00 0.00 | 1.96 1.96", "In4 | 1.55 0.10 -3.80 | -0.06 -0.06 0.01 | 0.00 0.00 | 1.97 1.97", "O12 | 0.11 -3.52 -2.80 | -0.02 -0.16 -0.05 | 0.00 0.01 | -1.30 -1.31"]}, "curves_in_HSE06": {"columns": "x | Q in u½Å | the cell's energy in eV above its own minimum, of Mg_In–Mg_In(0) | of Mg_In–Mg_In(-1). Brackets mark a point that the curve leaves out, as one charge's electrons are changing their state there or before it, and a dash one that wasn't obtained.", "points": ["-0.30 | -1.37 | 2.670 | (4.122)", "-0.24 | -1.09 | 1.452 | (2.906)", "-0.17 | -0.77 | 0.626 | (2.083)", "-0.12 | -0.56 | 0.294 | (1.752)", "0.00 | 0.00 | 0.000 | (1.461)", "0.17 | 0.76 | 0.309 | (1.772)", "0.33 | 1.53 | 0.915 | 1.187", "0.50 | 2.29 | 1.538 | 0.595", "0.67 | 3.06 | 2.028 | 0.256", "0.83 | 3.82 | 2.301 | 0.068", "1.00 | 4.58 | 2.408 | 0.000", "1.25 | 5.71 | (2.604) | 0.216", "1.39 | 6.39 | (2.967) | 0.658", "1.54 | 7.04 | (3.689) | 1.465", "1.67 | 7.64 | (4.828) | 2.677"]}, "host_crystal": {"primitive_cell_Å": ["5.0785 5.0785 5.0785", "5.0785 -5.0785 -5.0785", "-5.0785 5.0785 -5.0785"], "supercell_matrix": [[-1, 1, 0], [-1, -1, -2], [-1, -2, -1]], "nearest_image_Å": 14.4, "means_over_directions_in_r²SCAN": {"optical_permittivity": 4.31, "static_permittivity": 10.5, "mean_longitudinal_optical_phonon_meV": 70}, "masses_of_one_band_and_valley_in_HSE06": {"electron": {"density_of_states": 0.22, "harmonic_mean": 0.22}, "hole": {"density_of_states": 5.0, "harmonic_mean": 4.4}}}, "notes_on_the_results": {"notes_with_values_in_HSE06_unless_they_name_another_method": ["This Mg_In–Mg_In(0) lies 0.03 eV above the lowest that was found at that charge, which lies on site 2 of In's 2 kinds (6 O at a mean 2.19 Å in the crystal) and site 2 of In's 2 kinds (6 O at a mean 2.19 Å in the crystal). The level between the two charges' lowest states, which needs a change of site, is at 1.93 eV from the valence band's edge.", "At the other charge's structure Mg_In–Mg_In(0) has a lower electronic state than the one whose values are given: by 0.79 eV in HSE06 (net spin 2 μB), 1.09 eV in DD-r²SCAN (net spin 2 μB) and 1.27 eV in HISS (net spin 2 μB).", "Mg_In–Mg_In(-1) is never the lowest charge (a negative U), by at least 0.27 eV: 0 and -2 are equal at 1.66 eV from the valence band's edge, though their lowest states and its own aren't all on one kind of site.", "When the lowest Mg_In–Mg_In(0) was given an electron, a carrier stayed spread over the cell as it relaxed.", "In HSE06, DD-r²SCAN and HISS an atom moves by over 0.6 Å, so one straight vibration describes the change only roughly."]}, "run_times": ["HSE06 relaxation and search for lower electronic states in our DFT code, 4 runs (160 atoms): 24 to 42 s each on one H100.", "HSE06 in our DFT code: both charges' relaxations, the points of both curves, and the searches for lower electronic states (160 atoms): 327 s on one H100.", "HSE06 relaxation of the perfect supercell, and band edges in the primitive cell, in our DFT code (160 atoms): 18 s on one H200.", "DD-r²SCAN in our DFT code: both charges' relaxations, the points of both curves, and the searches for lower electronic states (160 atoms): 416 s on one H100.", "DD-r²SCAN relaxation of the perfect supercell, and band edges in the primitive cell, in our DFT code (160 atoms): 17 s on one H100.", "HISS in our DFT code: both charges' relaxations, the points of both curves, and the searches for lower electronic states (160 atoms): 378 s on one H100.", "HISS relaxation of the perfect supercell, and band edges in the primitive cell, in our DFT code (160 atoms): 38 s on one H200.", "r²SCAN in our DFT code: both charges' relaxations, the points of both curves, and the searches for lower electronic states (160 atoms): 1,302 s on 32 vCPUs (Intel Xeon 6975P-C).", "r²SCAN relaxation of the perfect supercell, and band edges in the primitive cell, in our DFT code (160 atoms): 28 s on 32 vCPUs (AMD EPYC)."]}